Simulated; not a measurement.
{"material": "amorphous SiO₂/largely crystalline HfO₂ with an oxide layer of 75% La and 25% Al", "family": "dipole layers between amorphous silica and largely crystalline hafnia", "design": {"dopant": "La", "codopant": "Al", "share": 25}, "added_cations_1e14_per_cm2": {"Al": 1.81, "La": 5.44}, "method": "Learned potentials made this structure. NEP89 quenched the two films, and PET-MAD relaxed them, and then, with every mass set to 25 u, melted the middle of the stack at 5000 K, held it at 3200 K for 4.5 ps, cooled it to 1400 K in 9 ps and then to 100 K, and relaxed it. r²SCAN at 500 eV (PAW, Γ point, dipole correction) then relaxed it for up to 12 steps, towards 0.12 eV/Å. Atoms tagged 0 stayed where the potentials put them, and those tagged 2 moved as one body. The undoped stacks' and crystalline oxides' values were calculated beforehand in the DFT code, with the same PAW files. A threshold shift is the vacuum step of a blank, which is the same stack with a layer of HfO₂, less this stack's.", "check_against_measurements": "This method missed its check: for six elements, differences between mean shifts were 0.32 V off, where 0.25 was allowed and predicting no change gives 0.44. That supports a large change's direction, and not its size. The other quantities are unchecked. Measured with Al alone, in other stacks: +40 mV for each 10¹⁴/cm² (Suarez-Segovia et al., IEEE Electron Device Letters), and +0.12 V for 0.56 nm of its oxide (Zheng et al., IEEE Transactions on Electron Devices, 2022).", "limits": "There is no silicon channel, gate metal or fixed charge, and the layer was put at the interface by hand. The potentials have no explicit long-range electrostatics. PET-MAD's energies favour large dipoles more than r²SCAN's do, so it probably exaggerates differences between layers. The slab's free faces can set its gap. The melt's height is fixed by an assumed volume for each oxide, which the added thickness mostly repeats.", "note": "This is one small glass. Its step scatters from glass to glass by 0.6 to 1.2 V, depending on the layer, so only the mean of many is a prediction. A state's shares are as the DFT code divides it among the atoms, and another division would give other shares.", "zero_of_the_shifts": "The blank only adds HfO₂ to HfO₂, which should shift nothing, yet its vacuum step lies 0.26 ± 0.05 V from that of the stack with no layer, for an unknown cause. So the zero of these shifts is unsure by about that much, and those from the blank were mostly more negative than the measured ones.", "threshold_shift_of_all_cells_V": {"mean": -0.486, "standard_error": 0.073, "cells": 128, "mean_from_the_stack_with_no_layer": -0.221}, "r2SCAN": {"vacuum_step_hafnia_less_silica_eV": -1.082, "slab_gap_eV": 4.122, "highest_filled_state_shares": {"O": 0.93, "Si": 0.0, "Hf": 0.06, "La": 0.01, "Al": 0.01}, "lowest_empty_state_shares": {"O": 0.4, "Si": 0.04, "Hf": 0.03, "La": 0.52, "Al": 0.01}, "threshold_shift_V": -0.257, "largest_force_left_eV_per_angstrom": 0.05, "dopants": {"Al": {"effective_coordination_number": 3.98, "oxygen_bond_angstrom": 1.782, "share_of_its_oxygens_on_Si": 0.57, "share_of_its_oxygens_on_Hf": 0.29}, "La": {"effective_coordination_number": 5.2, "oxygen_bond_angstrom": 2.441, "share_of_its_oxygens_on_Si": 0.52, "share_of_its_oxygens_on_Hf": 0.43}}, "Si_O_Si_bridges": 41, "oxygens_on_one_Si": 14, "O_O_bonds": 0}, "structure_from_the_learned_potentials": {"cell_angstrom": [10.5, 10.5, 30.0], "elements": "O Si O O O O Si O O O Si O O O Si O O Si O Si O Si O O O Si O Si Si O Si Si O O O O Si O O O O O Si O O O O O Si Si Si Si O O O O O O O O Si O O Si Si Si O O Si O Si O Hf O O O Hf Hf Hf O O O Hf Hf O O O Hf Hf O O Hf O O O O Hf O O Hf Hf Hf O O O O O O Hf O Hf O O O O O Hf O Hf Hf O Hf O Hf O O O O O O Hf O Hf O O O O O Hf Hf O O O O O O O O La O O O O O La La La La Al La O O Al O", "tags": "10101111011001011011101010001011110111000010000100101010010000010110110022222221112212211212111112211222112221112121212121212121221122121211121111111111111111111111", "positions_angstrom": [[2.67, 2.5, 13.461], [9.276, 6.598, 9.112], [1.513, 10.308, 10.833], [2.996, 5.014, 5.395], [7.193, 1.691, 11.608], [6.77, 10.054, 13.079], [9.468, 4.975, 14.573], [9.406, 0.594, 10.403], [1.563, 6.036, 7.126], [8.568, 6.277, 10.597], [0.219, 0.646, 11.388], [9.256, 2.443, 7.68], [2.486, 1.594, 9.12], [8.096, 7.739, 12.766], [8.118, 1.306, 7.569], [0.757, 2.187, 11.377], [3.556, 5.887, 11.666], [5.619, 5.34, 8.666], [2.085, 5.352, 13.676], [2.879, 0.424, 10.169], [7.653, 1.773, 14.318], [3.418, 9.474, 7.649], [3.761, 1.165, 11.353], [8.483, 7.932, 8.594], [1.292, 7.235, 12.021], [4.455, 5.193, 6.098], [5.246, 6.572, 5.736], [1.819, 4.564, 6.463], [3.977, 2.204, 12.595], [4.248, 5.209, 7.756], [1.984, 9.864, 16.204], [0.234, 3.47, 10.549], [8.159, 4.633, 15.494], [9.065, 3.169, 10.472], [0.328, 7.123, 9.059], [6.357, 5.772, 12.386], [7.445, 8.811, 13.868], [0.993, 4.719, 11.28], [0.644, 3.569, 8.967], [4.739, 2.2, 7.812], [10.146, 8.079, 6.684], [4.772, 8.794, 7.073], [7.952, 6.215, 12.12], [6.522, 4.073, 8.147], [7.016, 1.912, 6.535], [3.622, 9.763, 9.252], [6.17, 6.789, 8.194], [5.201, 1.528, 13.519], [5.922, 2.996, 7.056], [5.887, 7.631, 6.821], [8.222, 1.723, 10.339], [8.675, 8.676, 7.168], [10.203, 0.176, 12.827], [8.685, 10.321, 7.217], [0.047, 3.692, 14.512], [0.257, 4.085, 6.36], [2.465, 3.141, 6.984], [8.895, 5.245, 13.015], [2.119, 8.528, 7.502], [7.323, 1.287, 8.983], [10.026, 3.853, 7.813], [3.101, 0.407, 6.916], [5.366, 3.873, 5.796], [4.98, 5.133, 11.695], [0.922, 7.451, 7.565], [6.795, 1.18, 13.094], [4.741, 3.641, 12.287], [9.201, 5.213, 8.213], [1.958, 5.798, 12.115], [5.462, 5.095, 10.191], [3.167, 1.871, 7.664], [7.318, 8.254, 6.33], [9.75, 2.361, 23.075], [8.396, 9.365, 24.536], [3.145, 5.861, 24.546], [8.395, 5.861, 24.537], [9.763, 5.86, 23.068], [7.094, 4.108, 24.175], [9.763, 9.362, 23.067], [6.633, 3.808, 19.319], [9.544, 4.244, 18.932], [7.018, 9.225, 20.671], [1.848, 7.611, 24.176], [7.1, 7.612, 24.167], [9.525, 7.561, 18.862], [8.337, 0.625, 22.585], [5.946, 2.363, 24.604], [10.492, 2.268, 19.028], [8.207, 7.57, 20.474], [3.087, 4.104, 22.594], [1.178, 3.055, 20.437], [1.841, 0.613, 24.183], [7.05, 5.868, 20.805], [4.279, 9.342, 20.934], [6.874, 7.431, 18.884], [6.344, 8.157, 14.837], [5.594, 9.283, 19.231], [0.693, 2.361, 24.605], [5.616, 4.109, 22.791], [5.128, 2.353, 18.846], [2.824, 4.087, 20.248], [4.511, 5.862, 23.073], [0.367, 4.109, 22.792], [5.955, 5.866, 24.595], [0.76, 9.648, 17.226], [9.055, 2.325, 20.798], [3.1, 7.613, 22.591], [5.615, 0.615, 22.791], [4.499, 2.363, 23.082], [9.537, 9.309, 20.894], [2.975, 0.556, 20.368], [4.308, 5.843, 20.921], [5.956, 9.36, 24.597], [1.603, 7.533, 18.773], [5.626, 7.613, 22.779], [6.331, 9.412, 17.342], [7.094, 0.614, 24.174], [4.254, 4.458, 18.72], [4.51, 9.363, 23.075], [0.367, 9.331, 19.177], [3.137, 2.364, 24.564], [2.928, 7.564, 20.479], [8.338, 4.102, 22.586], [8.24, 4.218, 20.477], [0.704, 5.865, 24.599], [3.021, 2.409, 18.65], [3.144, 9.364, 24.547], [4.14, 2.36, 20.86], [0.367, 0.616, 22.792], [3.086, 0.625, 22.596], [5.644, 5.782, 19.322], [1.731, 4.885, 18.32], [1.842, 4.108, 24.182], [8.387, 2.363, 24.554], [2.783, 0.818, 16.318], [0.378, 7.612, 22.782], [4.317, 7.511, 18.929], [8.35, 7.614, 22.582], [8.151, 0.451, 20.474], [0.353, 5.918, 19.291], [9.313, 0.491, 18.853], [0.703, 9.359, 24.598], [4.199, 0.212, 18.769], [1.747, 5.869, 20.75], [2.77, 3.774, 15.921], [3.171, 8.744, 16.198], [5.51, 2.161, 16.881], [9.543, 5.884, 20.945], [7.61, 7.405, 16.686], [1.809, 9.243, 20.64], [0.545, 2.25, 17.086], [8.692, 9.29, 14.806], [5.732, 5.792, 16.972], [1.212, 9.957, 14.779], [5.018, 10.366, 15.889], [9.911, 1.106, 15.004], [3.131, 6.221, 17.082], [0.178, 8.216, 13.65], [2.325, 2.43, 17.024], [6.07, 3.89, 15.577], [10.04, 6.398, 15.109], [1.224, 0.692, 19.435], [1.873, 3.791, 14.387], [6.471, 0.96, 19.571]]}, "structure_after_r2SCAN": {"cell_angstrom": [10.5, 10.5, 30.0], "elements": "O Si O O O O Si O O O Si O O O Si O O Si O Si O Si O O O Si O Si Si O Si Si O O O O Si O O O O O Si O O O O O Si Si Si Si O O O O O O O O Si O O Si Si Si O O Si O Si O Hf O O O Hf Hf Hf O O O Hf Hf O O O Hf Hf O O Hf O O O O Hf O O Hf Hf Hf O O O O O O Hf O Hf O O O O O Hf O Hf Hf O Hf O Hf O O O O O O Hf O Hf O O O O O Hf Hf O O O O O O O O La O O O O O La La La La Al La O O Al O", "tags": "10101111011001011011101010001011110111000010000100101010010000010110110022222221112212211212111112211222112221112121212121212121221122121211121111111111111111111111", "positions_angstrom": [[2.729, 2.374, 13.286], [9.276, 6.598, 9.112], [1.5, 10.2, 10.75], [2.996, 5.014, 5.395], [7.235, 1.511, 11.603], [6.785, 9.807, 13.03], [9.461, 4.664, 14.495], [9.409, 0.482, 10.31], [1.563, 6.036, 7.126], [8.6, 6.164, 10.552], [0.194, 0.488, 11.333], [9.256, 2.443, 7.68], [2.486, 1.594, 9.12], [8.187, 7.53, 12.68], [8.118, 1.306, 7.569], [0.741, 2.028, 11.341], [3.654, 5.65, 11.919], [5.619, 5.34, 8.666], [2.023, 5.148, 13.799], [2.848, 0.381, 10.14], [7.671, 1.51, 14.284], [3.418, 9.474, 7.649], [3.822, 0.998, 11.292], [8.483, 7.932, 8.594], [1.41, 7.023, 12.023], [4.455, 5.193, 6.098], [5.246, 6.572, 5.736], [1.819, 4.564, 6.463], [4.064, 2.027, 12.51], [4.248, 5.209, 7.756], [2.021, 9.349, 15.99], [0.263, 3.352, 10.554], [8.097, 4.326, 15.316], [9.086, 3.071, 10.488], [0.328, 7.123, 9.059], [6.481, 5.52, 12.362], [7.475, 8.539, 13.78], [1.101, 4.516, 11.339], [0.644, 3.569, 8.967], [4.739, 2.2, 7.812], [10.146, 8.079, 6.684], [4.772, 8.794, 7.073], [8.034, 6.004, 12.071], [6.522, 4.073, 8.147], [7.016, 1.912, 6.535], [3.622, 9.763, 9.252], [6.17, 6.789, 8.194], [5.24, 1.318, 13.465], [5.922, 2.996, 7.056], [5.887, 7.631, 6.821], [8.248, 1.629, 10.332], [8.675, 8.676, 7.168], [10.16, -0.04, 12.738], [8.685, 10.321, 7.217], [0.042, 3.402, 14.461], [0.257, 4.085, 6.36], [2.465, 3.141, 6.984], [9.031, 5.043, 12.915], [2.119, 8.528, 7.502], [7.323, 1.287, 8.983], [10.026, 3.853, 7.813], [3.101, 0.407, 6.916], [5.366, 3.873, 5.796], [5.076, 4.946, 11.715], [0.922, 7.451, 7.565], [6.824, 0.93, 13.05], [4.911, 3.398, 12.158], [9.201, 5.213, 8.213], [2.032, 5.58, 12.215], [5.388, 5.143, 10.181], [3.167, 1.871, 7.664], [7.318, 8.254, 6.33], [9.832, 1.612, 22.833], [8.477, 8.615, 24.294], [3.226, 5.111, 24.303], [8.476, 5.111, 24.295], [9.844, 5.11, 22.826], [7.175, 3.359, 23.932], [9.844, 8.613, 22.824], [6.752, 3.093, 19.045], [9.671, 3.486, 18.735], [7.112, 8.491, 20.452], [1.93, 6.861, 23.933], [7.182, 6.862, 23.924], [9.603, 6.823, 18.607], [8.418, -0.125, 22.343], [6.027, 1.614, 24.361], [10.609, 1.517, 18.878], [8.294, 6.833, 20.229], [3.168, 3.354, 22.352], [1.336, 2.189, 20.31], [1.922, -0.137, 23.94], [7.136, 5.128, 20.558], [4.346, 8.618, 20.704], [6.95, 6.712, 18.661], [6.363, 7.771, 14.63], [5.675, 8.57, 19.036], [0.774, 1.612, 24.363], [5.697, 3.359, 22.548], [5.228, 1.641, 18.66], [2.906, 3.354, 20.031], [4.592, 5.112, 22.831], [0.448, 3.359, 22.55], [6.036, 5.117, 24.353], [0.805, 8.942, 16.964], [9.163, 1.585, 20.572], [3.181, 6.864, 22.349], [5.696, -0.134, 22.548], [4.58, 1.613, 22.84], [9.629, 8.565, 20.643], [3.044, -0.148, 20.13], [4.386, 5.115, 20.68], [6.038, 8.61, 24.354], [1.69, 6.791, 18.524], [5.707, 6.863, 22.537], [6.41, 8.756, 17.174], [7.175, -0.136, 23.932], [4.37, 3.702, 18.517], [4.592, 8.613, 22.832], [0.452, 8.586, 18.917], [3.218, 1.614, 24.321], [2.999, 6.838, 20.255], [8.419, 3.353, 22.344], [8.328, 3.481, 20.239], [0.785, 5.115, 24.357], [3.099, 1.709, 18.474], [3.226, 8.615, 24.305], [4.262, 1.618, 20.641], [0.448, -0.134, 22.549], [3.167, -0.125, 22.354], [5.717, 5.061, 19.089], [1.83, 4.11, 18.158], [1.924, 3.359, 23.939], [8.469, 1.614, 24.312], [2.854, 0.266, 16.177], [0.459, 6.862, 22.54], [4.391, 6.809, 18.714], [8.432, 6.864, 22.339], [8.244, -0.289, 20.244], [0.434, 5.18, 19.058], [9.411, -0.225, 18.624], [0.784, 8.609, 24.356], [4.292, -0.49, 18.544], [1.811, 5.137, 20.532], [2.817, 3.267, 15.793], [3.17, 8.192, 15.903], [5.578, 1.477, 16.69], [9.624, 5.147, 20.701], [7.646, 6.781, 16.441], [1.88, 8.512, 20.39], [0.619, 1.643, 16.904], [8.682, 9.003, 14.762], [5.67, 5.193, 16.742], [1.231, 9.621, 14.594], [5.057, 9.753, 15.755], [9.898, 0.707, 14.961], [3.191, 5.633, 16.858], [0.171, 7.856, 13.63], [2.397, 1.883, 16.866], [6.071, 3.271, 15.434], [9.946, 6.081, 15.137], [1.346, -0.076, 19.108], [1.853, 3.492, 14.321], [6.573, 0.248, 19.371]]}, "run_times": ["melt and quench of 2 cells with the learned potential PET-MAD, 64 runs (164 atoms): 2,437 to 4,564 s each on 4 vCPUs (AMD EPYC, Intel Xeon).", "r²SCAN relaxation, 128 runs (164 atoms): 139 to 1,220 s each on 16 vCPUs (AMD EPYC, Intel Xeon).", "HSE06 single point, 4 runs (164 atoms): 522 to 1,167 s each on 16 vCPUs (AMD EPYC, Intel Xeon)."]}